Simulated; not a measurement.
{"formula": "CH4EuNaO7P2", "space_group": "P2_1/c", "property": "relaxed structure and formation energy", "method": {"name": "r²SCAN+rVV10", "program": "dft", "known_error": "On molecular and organic crystals with hydrogen in our tests, none with a Hubbard U, it put 14 formation energies 0.1 eV per atom below their measured enthalpies, and made volumes 5% too small, on average. Its competing phases and elements may have used any of our builds. Put on one zero, their energies agreed within 0.13 meV per atom in nine of ten, but about one magnetic run in fifty ended in another state."}, "notes": ["The hull is built from a list of measured and predicted phases of these elements, in the same method. Most of those were relaxed by a learned potential and then loosely by DFT, which in a few left the potential's cell as it was.", "The formation energy leaves out zero-point energy, which matters with so much hydrogen.", "An organic compound can lie far above the hull and still keep, since its bonds change only over high barriers.", "The groups are judged by their atoms' distances, and leave out bonds to metals.", "A label such as H1 counts that element's sites, in the structure's order.", "Our list of phases has no other structure of this formula, so none was compared.", "r²SCAN puts Eu's filled 4f levels too high, which narrows the gap of a compound of divalent Eu or closes it, and its volume can be 5% too small. It also binds trivalent Eu too weakly, by about 0.6 eV for each Eu atom beyond its usual error, in our test against measurement.", "Beside the open 4f shell of trivalent Ce, Eu or Yb, the gap in r²SCAN+rVV10 usually opens at the 4f levels, and was 4 to 8 times too narrow in our tests on five oxides.", "r²SCAN+rVV10 can choose the wrong magnetic order, or give one to a crystal that really has none."], "caution": "Some of these results are doubtful; see the notes after them.", "values": {"formation_energy_eV_per_atom": -1.926, "energy_above_hull_meV_per_atom": 64, "cohesive_energy_eV_per_atom": 4.9, "band_gap_eV": 0.65, "gap_is_direct": false, "least_direct_gap_eV": 0.67, "density_g_per_cm3": 3.67, "volume_Å3_per_atom": 10.31, "magnetic_order": "ferromagnetic", "kind_of_order_is_decided_in_this_method": false, "net_moment_μB_per_formula_unit": 6.0, "covalent_groups_of_non_metals_per_formula_unit": {"H2O": 1, "CH2O6P2": 1}, "dimensions_of_bonding": 3, "is_polar": false, "nearest_neighbours_Å": {"H–O": 0.97, "H–C": 1.09, "P–O": 1.51, "Eu–O": 2.29, "Na–O": 2.33}, "neighbours": {"Na": "6 O at 2.33 to 2.58 Å [NaO₆ octahedron, uneven bonds, angles 69 to 110°]", "Eu": "8 O at 2.29 to 2.64 Å", "H1 and H2": "1 O at 0.97 to 0.98 Å, facing 1 O at 1.86 to 1.96 Å (O–H···O 124 to 148°)", "H3 and H4": "1 C at 1.09 Å", "C": "2 H at 1.09 Å (108° apart) and 2 P at 1.80 and 1.81 Å (P–C–P 116°)", "P1 and P2": "3 O at 1.51 to 1.55 Å and 1 C at 1.80 to 1.81 Å", "O1 and O6": "1 P at 1.51 to 1.53 Å and 1 Eu at 2.29 to 2.39 Å", "O2": "2 H at 0.97 and 0.98 Å (106° apart), 1 Na at 2.58 Å and 1 Eu at 2.64 Å", "O3": "1 P at 1.54 Å, 2 Na at 2.38 and 2.44 Å and 1 Eu at 2.45 Å", "O4": "1 P at 1.55 Å, 2 Eu at 2.44 and 2.53 Å and 1 Na at 2.48 Å", "O5 and O7": "1 P at 1.52 to 1.53 Å, 1 Na at 2.33 to 2.36 Å and 1 Eu at 2.36 to 2.38 Å"}, "shortest_distances_of_other_pairs_Å": {"Na–Na": 3.22, "Na–Eu": 3.77, "Eu–Eu": 3.97}, "lowest_mixture_of_other_formulas": [{"formula": "Eu2P3O10", "space_group": "Cm", "share_of_atoms": 0.469, "formation_energy_eV_per_atom": -2.919, "structure_is_by_analogy": true}, {"formula": "CH4", "space_group": "I-43m", "share_of_atoms": 0.273, "formation_energy_eV_per_atom": -0.258, "structure_is_from": "the Materials Project"}, {"formula": "Na2HPO4", "space_group": "P2_1/c", "share_of_atoms": 0.25, "formation_energy_eV_per_atom": -2.206, "structure_is_from": "the Materials Project"}, {"formula": "C", "share_of_atoms": 0.008}], "energy_above_that_mixture_meV_per_atom": 64}, "measured": ["Measured at 100 K: a = 6.685 Å, b = 14.998 Å, c = 6.665 Å and β = 90.52° (Diwu et al., Inorganic Chemistry, 2012; COD 4329540). The relaxed volume is 1.3% smaller. In the measured cell, the relaxed fractional coordinates put every atom but H within 0.10 Å of its measured place, and every H within 0.18 Å. A measured place of H is often rough, above all where it was found with X-rays, which hardly see H and put it too near the atom that it is bonded to.", "Measured: volume 10.44 Å³/atom (100 K, diffraction)."], "structure": {"cell": {"a": 6.665, "b": 14.862, "c": 6.661, "beta": 90.67}, "sites": [["Na", "4e", 0.1909, 0.0311, 0.1328], ["Eu", "4e", 0.3248, 0.5971, 0.1035], ["H", "4e", 0.0019, 0.1907, 0.2552], ["H", "4e", 0.1319, 0.7109, 0.433], ["H", "4e", 0.1884, 0.2069, 0.8929], ["H", "4e", 0.32, 0.2462, 0.6813], ["C", "4e", 0.2947, 0.1876, 0.7766], ["P", "4e", 0.1772, 0.1001, 0.6308], ["P", "4e", 0.4662, 0.6599, 0.6066], ["O", "4e", 0.0046, 0.6408, 0.9726], ["O", "4e", 0.0626, 0.6626, 0.36], ["O", "4e", 0.1314, 0.0209, 0.7714], ["O", "4e", 0.3265, 0.0627, 0.4746], ["O", "4e", 0.3523, 0.5987, 0.7482], ["O", "4e", 0.3605, 0.7498, 0.0701], ["O", "4e", 0.4915, 0.1126, 0.0929]], "relaxed_in": "r²SCAN+rVV10", "before_relaxation": {"source": "a measured one from the Crystallography Open Database", "space_group": "P2_1/c", "cell": {"a": 6.685, "b": 14.998, "c": 6.665, "beta": 90.52}, "sites": [["Na", "4e", 0.1936, 0.0283, 0.1352], ["Eu", "4e", 0.3269, 0.5987, 0.1028], ["H", "4e", 0.008, 0.18, 0.249], ["H", "4e", 0.124, 0.709, 0.428], ["H", "4e", 0.1957, 0.2036, 0.8832], ["H", "4e", 0.3085, 0.2373, 0.6875], ["C", "4e", 0.2902, 0.1854, 0.7772], ["P", "4e", 0.1763, 0.0969, 0.6336], ["P", "4e", 0.4715, 0.6604, 0.6048], ["O", "4e", 0.0081, 0.6351, 0.9685], ["O", "4e", 0.0706, 0.666, 0.3541], ["O", "4e", 0.136, 0.0183, 0.7762], ["O", "4e", 0.326, 0.0619, 0.4771], ["O", "4e", 0.3575, 0.6007, 0.7482], ["O", "4e", 0.3698, 0.7493, 0.0693], ["O", "4e", 0.4889, 0.1129, 0.0935]]}}, "notes_on_the_results": {"notes": ["DFT reaches this structure both by itself and after a learned potential has taken the relaxation's first steps. No distortion of lower symmetry was looked for, except any that an order of spins or orbitals brings, so the crystal may be unstable against one.", "The lowest orders that were compared lie within 1 meV per magnetic atom of each other, so in this method the crystal would order only below about 10 K, if at all, unless other pairs of spins couple more strongly.", "Through its 6 O, Na shares edges with 1 Na and 3 Eu, and corners with 1 Eu and 5 P. Through its 8 O, Eu shares edges with 3 Na, 1 Eu and 1 P, and corners with 1 Na and 5 P. Through its 1 C and 3 O, P1 shares an edge with 1 Eu, and corners with 3 Na, 2 Eu and 1 P (P–C–P 116°). Through its 1 C and 3 O, P2 shares corners with 2 Na, 3 Eu and 1 P (P–C–P 116°).", "The formation energy is relative to bcc Na, distorted bcc Eu (antiferromagnetic in r²SCAN+rVV10), H₂ molecules, graphite, black P (measured enthalpies usually start from red P or else from white P, which lies higher) and O₂ molecules.", "The relaxed crystal is itself among the listed phases, one from the Materials Project, and the Materials Project or the COD lists a sample in its space group.", "Its Eu has a moment of about 6 μB, which marks it as trivalent, or nearly so. The real trivalent ion has no moment in its ground state, since its orbital moment, which is left out here, cancels its spin. r²SCAN+rVV10 also puts its one empty majority-spin 4f level at or just above the Fermi level, which closes any real gap or makes it far too narrow.", "The magnetic order is undecided, since the lowest states are too close to rank with confidence.", "The gap depends on the order: in r²SCAN+rVV10 and on the same k-points, another state, with opposed spins and no net moment, has a gap that is 0.05 eV wider.", "The band gap is indirect, from a point near k = (0.44, 0.06, 0.28) to Γ. Both edges of the gap belong to the majority spin. The least direct gap within one spin lies at a point near k = (0.5, 0, −0.25). Here k is in the reciprocal axes of the conventional cell."]}, "run_times": {"relaxation_and_ground_state": ["The learned potential PET-OMat, first guess at the structure, which DFT may not use (64 atoms): 21 s on 4 vCPUs (AMD EPYC).", "r²SCAN+rVV10 single point, 23 runs (spin-polarised): from 20 s (64 atoms, 18 k-points, light settings) to 2.2 min (128 atoms, 32 k-points) on 16 vCPUs (AMD EPYC), summing to 17 min.", "r²SCAN+rVV10 relaxation, 2 runs (64 atoms, spin-polarised): 55 s (16 k-points, 7 steps) and 96 s (36 k-points, 10 steps) on 16 vCPUs (AMD EPYC).", "r²SCAN+rVV10 single point with band energies, 2 runs (64 atoms, 64 k-points, spin-polarised): 89 s (bands at 32 k-points) and 2.1 min (bands at 89 k-points) on 16 vCPUs (AMD EPYC).", "Together these used 6.1 vCPU-hours."]}}